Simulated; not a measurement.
{"fragment": "C", "formula": "C", "face": "C54-TiSi₂(131)", "about": "Part of a network of reactions for the thermal atomic layer deposition of TiSi2 on itself. The slab was cut from the crystal at rev-vdW-DF2's lattice (a = 4.805, b = 8.267, c = 8.541 Å), and is 7.5 Å thick, with its lowest 50% of atoms held and Si and Ti outermost. In rev-vdW-DF2 its surface energy is 10% above that of the lowest face that was tried, (111), at chemical potentials midway between those of the film's equilibria with its two neighbouring solids. In rev-vdW-DF2's tests of this slab with Cl, CO and an adatom, a finer k-mesh than the energies' moved an energy of adsorption by up to 0.01 eV (0.8%), a wider cell (where the site was the same) by 0.008 eV (0.5%), and more held layers by 0.01 eV (0.7%), where the percentages are of those energies' mean size. By rev-vdW-DF2's static energies this ending would take up more Si even at the film's Si-poor limit, so a lone fragment here binds to a face that would probably be partly covered. The film is taken to be this form of the crystal, though it may grow in another, or be amorphous.", "method": "Plane-wave PAW DFT. rev-vdW-DF2 made the structures and vibrations, from starts that learned potentials proposed, and r²SCAN+rVV10, optB88-vdW and RPBE are single points on those structures. optB88-vdW is close kin to rev-vdW-DF2, so their agreement shows little, and RPBE has no dispersion, so it binds large fragments too weakly. A star marks what is adsorbed. Each fragment is alone in its cell on a clean face, where a film that grows is crowded and rough. Energies are electronic, with no zero-point energy unless they say so. The slab is Ti24Si48, with its lowest 36 atoms held, in a cell of 1.11 nm² by 22.5 Å, with a dipole correction. Its k-mesh is 2×2 shifted for structures and 3×3 shifted for energies, which are extrapolated from a Gaussian smearing of 0.2 eV. Each energy had a search for lower electronic states. rev-vdW-DF2's also tested for a magnet, and the other methods have spin only where it found one. Free molecules and solids were relaxed in rev-vdW-DF2 too, in cells and meshes of their own, and each method has one cutoff for them and the slab. Atoms count as bonded within 1.22 times the sum of their covalent radii plus 0.1 Å, and hollows of different stacking aren't told apart. Wavenumbers are with the slab held still, so by the reduced mass the stretch of a bond to one of its atoms is too low, by up to about half where that atom is much the lighter.", "search": "The learned potential PET-MAD relaxed 32 starts, which were made by docking it at random sites. Another learned potential relaxed 48 more starts. DFT relaxed 5 of the proposed structures.", "known_errors": ["Against 9 binding energies of H, O and small molecules on Ru, Rh and Ir, derived from measurements, the mean absolute error was 0.33 eV (29% of the mean size) in rev-vdW-DF2, 0.49 (43%) in r²SCAN+rVV10, 0.33 (29%) in optB88-vdW and 0.29 (25%) in RPBE. In rev-vdW-DF2, all of them were too strong. RPBE's error is mostly that of NH₃ and two alkanes, which it binds too weakly or not at all. In rev-vdW-DF2, 7 differences between them of over 0.2 eV (0.61 on average) were 25% off, and 100% had the right sign. So rev-vdW-DF2 missed our pass mark (0.2 eV and 25%, with differences under 50% off and 85% right in sign). Trends between faces are barely tested. No measured case had a halogen, a precursor or a large ligand, or was on Mo or a compound.", "A random 75 early fragments were searched again, about three times as hard and from another seed. In rev-vdW-DF2 that found a state over 0.1 eV lower (3% of a mean formation energy) in 6 of them, by at most 0.8 eV. The larger ones among them had had about 50 to 65 starts on PET-MAD, where later ones have 112."], "formation_energy_eV": {"reaction": "CH4(g) → C* + 2 H2(g)", "rev-vdW-DF2": 1.76, "r²SCAN+rVV10": 1.87, "optB88-vdW": 1.64, "RPBE": 2.15, "range": "0.51 eV, 27% of their mean size (0.23 eV without RPBE)", "signs": "agree"}, "in_rev-vdW-DF2": {"bonded": "C to 2 Si and 2 Ti", "bonds_to_the_slab_Å": {"C1–Si(s)": [1.8, 1.81], "C1–Ti(s)": [2.15, 2.29]}, "bader_charge_e": -2.23, "work_function_eV": {"clean": 4.38, "with_it": 4.4}, "d_band_centre_of_the_bonded_atoms_when_clean_eV": 1.09, "largest_move_of_a_slab_atom_Å": 0.88, "wavenumbers_cm-1": "265 345 880", "poses_and_their_eV_above_it_on_the_structures_mesh": [["C to 2 Si and 2 Ti", 0.0], ["C to 2 Si and 2 Ti", 0.04], ["C to 2 Si and 1 Ti", 0.08], ["C to 2 Si and 2 Ti", 0.11], ["C to 1 Si and 2 Ti", 0.21]], "structure_Å": "C1 0.00 0.00 0.21; Ti(s) -1.30 1.71 -0.60; Si(s) 1.30 0.93 -0.62; Si(s) -1.64 -0.69 0.50; Ti(s) 1.49 -1.52 -0.08"}, "notes_on_the_results": {"doubts": ["It moves an atom of the slab by 0.88 Å, so it doesn't simply lie on the face as that was cut."]}, "run_times": ["a search for a fragment's poses with the learned potential PET-MAD (73 atoms): 54 s on 16 vCPUs (Intel Xeon).", "relaxations with a learned potential, and not DFT (73 atoms): 5 s on one shared H100.", "rev-vdW-DF2 relaxation of a slab, 6 runs (72 to 73 atoms): 31 to 173 s each on 16 vCPUs (AMD EPYC, Intel Xeon).", "rev-vdW-DF2 single point on a slab, with a search for lower electronic states, 3 runs (72 to 73 atoms): 17 to 182 s each on 16 vCPUs (AMD EPYC, Intel Xeon).", "r²SCAN+rVV10 single point on a slab, with a search for lower electronic states, 2 runs (72 to 73 atoms): 97 to 130 s each on 16 vCPUs (AMD EPYC, Intel Xeon).", "optB88-vdW single point on a slab, with a search for lower electronic states, 2 runs (72 to 73 atoms): 41 to 56 s each on 16 vCPUs (AMD EPYC).", "RPBE single point on a slab, with a search for lower electronic states, 2 runs (72 to 73 atoms): 21 to 38 s each on 16 vCPUs (AMD EPYC, Intel Xeon).", "rev-vdW-DF2 force constants of an adsorbate by finite differences in the DFT code (73 atoms): 67 s on 16 vCPUs (Intel Xeon)."]}